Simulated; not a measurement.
{"formula": "Ce2O2S", "space_group": "P-3m1", "property": "phonon spectrum", "method": {"name": "harmonic phonons by finite displacements in r²SCAN", "program": "The DFT code for the forces and phonopy 4.13 for the interpolation, with our own scripts for the force constants and sums", "known_error": "Our tests against measurement had no spectrum whose electrons changed their state."}, "notes": ["The remaining notes are on the crystal's structure and ground state.", "r²SCAN leaves the 4f electron of trivalent Ce at the Fermi level, which can make an insulator a metal. A partly filled 4f shell has several states in r²SCAN, and a calculation can end in one that is up to 0.1 eV per atom above the lowest.", "Beside the open 4f shell of trivalent Ce, Eu or Yb, the gap in r²SCAN usually opens at the 4f levels, and was 4 to 8 times too narrow in our tests on five oxides.", "r²SCAN can choose the wrong magnetic order, or give one to a crystal that really has none."], "caution": "Some of these results are doubtful; see the notes after them.", "values": {"has_imaginary_modes": null, "highest_frequency_cm-1": null, "mean_frequency_cm-1": null, "zero_point_energy_meV_per_atom": null, "vibrational_entropy_J_per_K_mol_atoms": null, "isochoric_heat_capacity_J_per_K_mol_atoms": null}, "structure": {"cell": {"a": 3.989, "c": 6.896}, "sites": [["Ce", "2d", "1/3", "2/3", 0.2811], ["O", "2d", "1/3", "2/3", 0.6284], ["S", "1a", 0, 0, 0]], "relaxed_in": "r²SCAN", "starting_structure": "a calculated one from the Materials Project"}, "ground_state": {"method": "r²SCAN", "program": "dft", "energy_above_hull_meV_per_atom": 0, "magnetic_order": "ferromagnetic", "kind_of_order_is_decided_in_this_method": false}, "notes_on_the_results": {"notes": ["The spectrum isn't settled, since shifts of the atoms by about 0.003 Å changed the energy or the moments by more than harmonic forces allow.", "So the following numbers, which the forces give all the same, don't count as values. They may be far off, and show neither that the crystal is stable nor that it would distort. They were found by frozen waves at 6 distinct wavevectors, interpolated by phonopy from a superlattice that is at least 7 Å across. Its magnetic state has less symmetry than its space group, as has any distortion that comes with it, which can split modes, and where it makes two kinds of one named point, the softer is listed. The lowest mode is 538i cm⁻¹ at L.", "At Γ the optical modes are at 328i, 99, 114, 186, 200, 206, 288, 294, 350, 387, 401 and 412 cm⁻¹. The whole spectrum's top is 575 cm⁻¹.", "On the zone's boundary, where a wave doubles the cell, the lowest mode at each point is 538i cm⁻¹ at L, 197i cm⁻¹ at M and 126i cm⁻¹ at A.", "With every imaginary mode, which is 13.6% of all, taken as a real one of the same size, the sums over the zone give a mean frequency of 233 cm⁻¹, a zero-point energy of 43.3 meV per atom, and at 298 K an entropy of 28.8 and a heat capacity of 22.0 J/(K·mol of atoms).", "The remaining notes are on the crystal's structure and ground state.", "The magnetic order is undecided, since no other order was obtained on this structure.", "The gap depends on the order: in r²SCAN and on the same k-points, another state, with opposed spins and no net moment, has a gap that is 0.20 eV wider.", "A distortion to a lower symmetry shifts atoms by up to 0.01 Å, which is averaged out in the structure that is given."]}, "run_times": {"this_property": ["r²SCAN single point, 49 runs (spin-polarised): from 4.0 min (5 atoms, 960 k-points) to 1.7 h (10 atoms, 480 k-points) on 16 vCPUs (AMD EPYC), summing to 31 h.", "r²SCAN single point, with its SCF unconverged, 25 runs (spin-polarised): from 5.1 min (5 atoms, 960 k-points) to 62 min (10 atoms, 480 k-points) on 16 vCPUs (AMD EPYC), summing to 15 h.", "phonopy, phonon spectrum and thermal properties from given force constants (5 atoms): 1 s on 4 vCPUs (Intel Xeon).", "Together these used 736 vCPU-hours."]}}